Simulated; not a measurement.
{"step": "Si• + H₂ → Si–H + H", "site": "a dangling bond on Si, backed by two Si and one O", "place": "0.4 Å into the Si from interface 4, the lower (001) face of Si under SiO₂", "stack": "La-doped HfO₂/SiO₂ on Si(001)", "series": ["the step X• + H₂ → X–H + H (X is the site's own atom), at the dangling bonds in a stack of La-doped HfO₂/SiO₂ on Si(001)"], "model": "The clean cell has 287 atoms and is 10.9 × 10.9 Å in the plane. It repeats 16 Å of Si, 6 Å of amorphous SiO₂, 11 Å of amorphous HfO₂ and 6 Å of amorphous SiO₂, with no vacuum. The cell is a periodic stack of 16 Å of Si(001), at its own r²SCAN lattice in the plane, and 11 Å of amorphous HfO₂, of about 9.0 g/cm³, with 6 Å of amorphous SiO₂ between them on each side. Two La atoms (1.7×10¹⁴ cm⁻²) lie at each interface of the SiO₂ with the HfO₂, as a dipole layer. The channel's two faces have 24 Si–O and 4 Si–H bonds, and 2 Si–Si between their own atoms. The film has just enough oxygen to close every shell. The learned potentials NEP89 and PET-MAD melted the film and cooled it over about 160 ps, with restraints that kept the faces' chosen bonds, the layers and a small dipole, and kept it from crystallising. It was chosen from several such quenches for a clean gap and a weak field in the channel, in r²SCAN. r²SCAN made and undid 24 defects in it, to let it settle, and relaxed its atoms and its period. A real interface has many local structures, and this is only one model.", "method": "Plane-wave PAW DFT in our DFT code, with waves that fade out about a cutoff of 510 eV and end at 561, the one k-point (¼, ¼, ¼) and 0.01 eV of Gaussian smearing. A model of springs sketched routes for this step, with its possible partners and the sides from which they meet. A learned potential followed those, and proposed 3 routes. The meta-GGA r²SCAN took a single point at each one's top, and relaxed the ends of each, with all atoms free in a fixed lattice. It ran a climbing-image nudged elastic band of five inner images on 2 of them, and the one with about the lowest top is given, with a preference for the named bonds and for low ends. The screened hybrid HSE06 then relaxed that route's ends and band again. The values in the double range-separated hybrid HISS and the long-range corrected hybrid LC-ωPBE are single points on HSE06's structures. The values in r²SCAN+rVV10 and the GGA RPBE are single points on r²SCAN's structures. The periodic images of each stage's fitted dipole are removed by this study's own model of layered dielectrics. Every functional's start, top and end were solved with a search for lower electronic states. This is one step at one site of one model, and another mechanism can be lower. The energies have no vibrations, tunnelling or temperature.", "known_errors": "Against 10 measured activation energies of H₂'s reaction with dangling bonds and of the H's loss, with zero-point terms, HSE06 was 0.35 eV off on average (16% of their size). That missed our marks, but beat predicting no change between like cases. The others' mean misses were: HISS 0.36 eV (17%), r²SCAN 0.39 eV (18%). At the Si and Ge of a channel, its barriers counted from H₂ in the gas were on average 0.33 eV too low (21%), and its energies to free an H atom 0.48 eV too high (18%). Some of the measured barriers count from H₂ dissolved in the oxide, which could move that first error by 0.1 eV (6%) either way. Those are all in Si, SiGe, SiC or SiO₂, and no other material's, passivant's or step's energy was checked. In 162 cases drawn at random, a wider search from another seed found a top over 0.1 eV lower in r²SCAN for 11, by up to 1.05 eV (65% of its barrier). In 124 cases, VASP's r²SCAN barrier on the same structures differed by 0.01 eV on average (0.9%). A site alone was relaxed once from the clean stack's structure, with no search for lower forms. ", "notes": ["In HSE06 and r²SCAN the H that is given off ends bonded to Si4, and not as a free atom."], "conventions": "The reaction energy is the end's less the start's. Each is this route's own local minimum, with the reactants or the products side by side, and their lowest form can lie well under it. Atoms keep their numbers in the clean stack, but for added ones and the site's own H, which follow those, and z runs across the layers. Each near atom is given in one periodic image, so a bond may cross the cell's edge. An IAO charge is an atom's charge in our DFT code's intrinsic atomic orbitals.", "bonds_in_HSE06": {"broken": ["Si4–Si15", "H288–H289"], "formed": ["Si4–H289", "Si7–H288"]}, "barrier_eV": {"HSE06": 1.05, "HISS": 1.04, "LC-ωPBE": 1.03, "r²SCAN": 1.03, "r²SCAN+rVV10": 1.03, "RPBE": 1.18}, "reverse_barrier_eV": {"HSE06": 1.57, "HISS": 1.73, "LC-ωPBE": 1.74, "r²SCAN": 1.54, "r²SCAN+rVV10": 1.54, "RPBE": 1.27}, "reaction_energy_eV": {"HSE06": -0.53, "HISS": -0.69, "LC-ωPBE": -0.71, "r²SCAN": -0.52, "r²SCAN+rVV10": -0.51, "RPBE": -0.09}, "eV over the neutral dangling bond alone and H₂ in the gas": {"start": {"HSE06": 0.0, "HISS": -0.01, "LC-ωPBE": 0.02, "r²SCAN": -0.04, "r²SCAN+rVV10": -0.13, "RPBE": 0.11}, "top": {"HSE06": 1.05, "HISS": 1.03, "LC-ωPBE": 1.05, "r²SCAN": 0.99, "r²SCAN+rVV10": 0.9, "RPBE": 1.3}, "end": {"HSE06": -0.52, "HISS": -0.7, "LC-ωPBE": -0.7, "r²SCAN": -0.55, "r²SCAN+rVV10": -0.64, "RPBE": 0.02}}, "eV over the neutral passivated site alone and a free H atom": {"start": {"HSE06": -0.88, "HISS": -0.82, "LC-ωPBE": -0.75, "r²SCAN": -1.04, "r²SCAN+rVV10": -1.11, "RPBE": -0.96}, "top": {"HSE06": 0.17, "HISS": 0.22, "LC-ωPBE": 0.28, "r²SCAN": -0.01, "r²SCAN+rVV10": -0.08, "RPBE": 0.23}, "end": {"HSE06": -1.4, "HISS": -1.51, "LC-ωPBE": -1.47, "r²SCAN": -1.56, "r²SCAN+rVV10": -1.62, "RPBE": -1.05}}, "reaction_energy_between_the_separated_parts_eV": {"HSE06": 0.88, "HISS": 0.81, "LC-ωPBE": 0.77, "r²SCAN": 1.0, "r²SCAN+rVV10": 0.99, "RPBE": 1.07}, "agreement_of_the_functionals": {"spread_of_the_barrier": "0.15 eV, or 14% of HSE06's barrier", "all_give_the_reaction_energy_one_sign": true}, "paths": {"HSE06": {"distance_along_it_angstrom": [0.0, 2.87, 6.18, 9.42, 11.29, 13.61, 16.45], "uncorrected_energy_eV": [0.0, 0.13, 0.07, 1.05, 0.14, 0.07, -0.53], "lengths_angstrom": {"Si4–Si15": [2.43, 2.44, 2.43, 2.43, 2.42, 2.41, 3.15], "Si4–H289": [6.83, 4.85, 3.26, 3.4, 3.29, 3.11, 1.48], "Si7–H288": [3.31, 2.7, 3.16, 1.53, 1.48, 1.49, 1.48], "H288–H289": [0.75, 0.75, 0.74, 1.36, 2.29, 2.53, 3.15]}}, "r²SCAN": {"distance_along_it_angstrom": [0.0, 2.57, 6.36, 9.13, 10.93, 13.4, 15.39], "uncorrected_energy_eV": [0.0, 0.06, 0.07, 1.03, 0.2, 0.2, -0.52], "lengths_angstrom": {"Si4–Si15": [2.44, 2.44, 2.44, 2.44, 2.43, 2.47, 3.15], "Si4–H289": [6.99, 5.6, 3.25, 3.4, 3.25, 2.29, 1.48], "Si7–H288": [3.36, 2.98, 3.13, 1.53, 1.48, 1.49, 1.48], "H288–H289": [0.74, 0.74, 0.74, 1.37, 2.27, 2.97, 3.16]}}}, "hydrogen's_vibrations_in_r²SCAN": {"moving_atoms_with_all_others_held": ["H288", "H289"], "harmonic_modes_per_cm": {"start": [39, 166, 203, 253, 270, 4397], "top": ["829i", 182, 298, 464, 773, 1889], "end": [624, 685, 751, 789, 2129, 2160], "H₂ in the gas": [4437]}, "zero_point_energy_to_add_eV": {"barrier": {"H": -0.107, "D": -0.076}, "top_over_H₂_in_the_gas": {"H": -0.05, "D": -0.04}, "reverse_barrier": {"H": -0.219, "D": -0.155}, "reaction_energy": {"H": 0.112, "D": 0.079}}}, "rates": {"about": "Estimates as (kT/h) exp(−barrier/kT), with any zero-point term above, and with no entropy or tunnelling. They are for atoms that already lie as at that end, so the supply of a reactant isn't in them. A barrier under 0.15 eV has none, nor has a path with no top between its ends, or an end that is held or that lies over a dip. The isotope ratio is from the harmonic partition functions of the modes above. An error of 0.1 eV is a factor of 18 at 125 °C, and of 6 at 400 °C.", "forward at 125 °C": {"log10_per_second": {"HSE06": 1.0, "HISS": 1.1, "LC-ωPBE": 1.2, "r²SCAN": 1.2, "r²SCAN+rVV10": 1.2, "RPBE": -0.7}, "spread_in_decades": 1.9, "rate_over_that_with_D_for_every_moving_H": 4.4}, "forward at 400 °C": {"log10_per_second": {"HSE06": 6.1, "HISS": 6.2, "LC-ωPBE": 6.2, "r²SCAN": 6.2, "r²SCAN+rVV10": 6.2, "RPBE": 5.1}, "spread_in_decades": 1.1, "rate_over_that_with_D_for_every_moving_H": 2.8}, "reverse at 125 °C": {"log10_per_second": {"HSE06": -4.2, "HISS": -6.2, "LC-ωPBE": -6.3, "r²SCAN": -3.8, "r²SCAN+rVV10": -3.8, "RPBE": -0.4}, "spread_in_decades": 5.9, "rate_over_that_with_D_for_every_moving_H": 4.7}, "reverse at 400 °C": {"log10_per_second": {"HSE06": 3.0, "HISS": 1.8, "LC-ωPBE": 1.8, "r²SCAN": 3.3, "r²SCAN+rVV10": 3.3, "RPBE": 5.3}, "spread_in_decades": 3.5, "rate_over_that_with_D_for_every_moving_H": 2.4}}, "electrons_in_HSE06": {"gap of Si, eV": 1.13, "start": {"iao_charges": {"H288": -0.01, "H289": 0.0, "Si7": 0.54}, "hirshfeld_spins": {"Si7": 0.59}, "localised orbitals over the valence edge of Si": [{"eV": -0.14, "spin": "up", "filling": 1.0, "largest_shares": {"Si7": 0.24, "Si15": 0.06, "Si16": 0.04}}]}, "top": {"iao_charges": {"H288": -0.06, "H289": -0.03, "Si7": 0.68}, "hirshfeld_spins": {"H289": 0.57, "Si7": 0.16}}, "end": {"iao_charges": {"H288": -0.09, "H289": -0.15, "Si7": 0.7}, "hirshfeld_spins": {"Si15": 0.47, "Si4": 0.07}, "localised orbitals over the valence edge of Si": [{"eV": 0.15, "spin": "up", "filling": 1.0, "largest_shares": {"Si15": 0.31, "H289": 0.06, "Si31": 0.05, "Si20": 0.05}}]}}, "ends_in_HSE06": {"start": [{"atom": "H288", "bonds_angstrom": {"H289": 0.745}}, {"atom": "H289", "bonds_angstrom": {"H288": 0.745}}, {"atom": "Si7", "bonds_angstrom": {"O110": 1.657, "Si16": 2.36, "Si15": 2.362}, "bond_angles_degrees": [107.4, 108.5, 112.8]}], "end": [{"atom": "H288", "bonds_angstrom": {"Si7": 1.484}}, {"atom": "H289", "bonds_angstrom": {"Si4": 1.483}}, {"atom": "Si7", "bonds_angstrom": {"H288": 1.484, "O110": 1.654, "Si15": 2.333, "Si16": 2.351}, "bond_angles_degrees": [102.8, 107.6, 109.3, 110.7, 112.9, 113.5]}]}, "near_atoms_in_HSE06_angstrom": {"start": {"H289": [1.58, -3.18, -0.91], "H288": [1.02, -2.69, -0.95], "Si7": [0.58, -1.16, 1.95], "O110": [-0.54, -2.29, 1.47], "O143": [1.77, 1.82, -1.54], "Si15": [-0.54, 0.56, 3.11], "O114": [-2.17, 2.57, 0.48], "Si4": [-2.3, 1.7, 1.87], "O108": [-3.22, 0.4, 1.48], "O195": [-0.84, -2.21, -3.02], "Si223": [2.62, 2.75, -0.52], "O118": [3.42, 1.9, 0.61], "O115": [1.63, 3.8, 0.27], "Si2": [-1.55, -3.43, 2.1], "Si16": [2.17, -2.28, 3.29], "O271": [-2.37, -3.63, -1.57], "Si23": [0.88, 1.82, 4.54], "Si187": [-1.65, -3.62, -2.99], "Si20": [-1.77, -0.8, 4.68], "Si5": [1.5, 4.61, 1.73], "O116": [4.07, -3.1, 0.75], "O148": [4.88, -1.89, -1.44], "Si6": [3.4, -3.81, 2.04], "Si10": [-3.35, 3.14, 3.36], "O109": [2.39, -4.95, 1.45], "Si181": [4.52, -2.46, -2.9], "O247": [3.7, -3.85, -2.65], "O262": [-0.8, -5.04, -3.15], "Si21": [0.88, -3.73, 4.62], "O168": [1.76, 5.38, -2.88], "Si182": [2.86, -4.68, -3.72]}, "top, those over 0.1 Å from the start": {"H289": [0.0, 0.0, 0.0], "H288": [1.06, -0.56, 0.64]}, "end, those over 0.1 Å from the start": {"H289": [-0.77, 1.67, 1.58], "H288": [1.27, -0.61, 0.82], "Si7": [0.68, -1.27, 2.01], "O110": [-0.43, -2.37, 1.47], "O143": [1.61, 1.82, -1.49], "Si15": [-0.3, 0.23, 3.5], "O114": [-2.5, 2.74, 0.3], "Si4": [-2.24, 1.84, 1.61], "O108": [-2.98, 0.38, 1.47], "O195": [-0.93, -2.12, -3.12], "Si16": [2.27, -2.36, 3.36], "O271": [-2.37, -3.44, -1.55], "Si23": [1.03, 1.75, 4.65], "Si187": [-1.72, -3.54, -3.0], "Si20": [-1.73, -0.99, 4.85], "O116": [4.11, -3.02, 0.84], "Si6": [3.5, -3.87, 2.08], "Si10": [-3.2, 3.06, 3.36], "O109": [2.5, -5.01, 1.46], "Si181": [4.45, -2.38, -2.9], "O247": [3.6, -3.75, -2.68], "O262": [-0.87, -4.95, -3.14], "Si21": [0.96, -3.8, 4.67], "O168": [1.69, 5.46, -2.91], "Si182": [2.74, -4.55, -3.77]}}, "other_routes_in_r²SCAN": ["Its end relaxed to quite another structure.", "Its top lies 0.01 eV over the given one's."], "run_times": ["r²SCAN relaxation in our DFT code (287 atoms): 182 s on 16 vCPUs (AMD EPYC).", "r²SCAN single point with a search for lower states in our DFT code, 5 runs (286 to 288 atoms): 184 to 255 s each on 32 vCPUs (AMD EPYC, Intel Xeon).", "sketches of the reaction's routes from a model of springs: 4 s on 2 vCPUs (AMD EPYC).", "searches for saddles and their ends with a learned potential, and not DFT (288 atoms): 112 s on one shared H100.", "r²SCAN single point in our DFT code, 3 runs (288 atoms): 170 to 200 s each on 16 vCPUs (AMD EPYC, Intel Xeon).", "r²SCAN relaxation of a reaction's end in our DFT code, 7 runs (286 to 288 atoms): 475 to 1,734 s each on 16 vCPUs (AMD EPYC, Intel Xeon).", "r²SCAN elastic band in our DFT code, 2 runs (288 atoms): 5,947 to 6,053 s each on 32 vCPUs (Intel Xeon).", "HSE06 relaxation in our DFT code (287 atoms): 473 s on 32 vCPUs (AMD EPYC).", "HSE06 single point with a search for lower states in our DFT code, 5 runs (286 to 288 atoms): 58 to 79 s each on one H200.", "HSE06 relaxation of a reaction's end in our DFT code, 3 runs (286 to 288 atoms): 34 to 46 s each on one H200.", "HSE06 elastic band in our DFT code (288 atoms): 677 s on one H200.", "HISS single point with a search for lower states in our DFT code, 5 runs (286 to 288 atoms): 76 to 97 s each on one H200.", "RPBE single point with a search for lower states in our DFT code, 5 runs (286 to 288 atoms): 139 to 202 s each on 32 vCPUs (AMD EPYC, Intel Xeon).", "r²SCAN+rVV10 single point with a search for lower states in our DFT code, 5 runs (286 to 288 atoms): 145 to 558 s each on 32 vCPUs (AMD EPYC, Intel Xeon).", "LC-ωPBE single point with a search for lower states in our DFT code, 5 runs (286 to 288 atoms): 136 to 146 s each on one H200.", "r²SCAN displacements of hydrogen in our DFT code, 3 runs (288 atoms): 1,567 to 2,574 s each on 16 vCPUs (Intel Xeon)."]}